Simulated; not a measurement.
{"material": "amorphous Si₉₀Ba₁₀ oxynitride with 71% N", "family": "silicate glasses and oxynitrides", "design": {"base": "Si", "second": "Ba", "second_percent": 10, "third": null, "third_percent": 0, "fourth": null, "fourth_percent": 0, "nitrogen": 71}, "nominal_atomic_percent": {"Ba": 4.16, "N": 41.44, "O": 16.93, "Si": 37.47}, "method": "One cell of this glass, which learned potentials quenched from the melt and DFT then relaxed. One cell's values scatter about the glass's. Springs kept the hot anions from pairing. So fast a quench leaves more disorder than a real glass has, and the composition may really crystallise or unmix. VASP then calculated the cells in r²SCAN+rVV10 at one k-point, without spin. A cell counts as relaxed if no force is over 0.15 eV/Å. A learned potential proposes how the ions follow a strain or a field, and directions in which it slides are pinned. That can leave one cell's modulus a fifth too high. The moduli are Voigt's averages, an upper bound. Neighbours are counted within 1.32 times the cation's usual distance to its three nearest anions, and their means are over the cations. The mean bond length averages each kind of bond's median. The formation energy is from the elements' crystals and molecules, whose runs had their own cutoff and k-meshes, with no correction. The electrons' responses are plain r²SCAN's. The spectrum is of independent electrons on a finer mesh, with the empty bands raised by HSE06's shift. Tauc's line is fitted where α is 30,000 to 200,000 per cm, and no gap is given where it ends well below the cells' lowest transitions. The index is at 633 nm, from ε∞ in a finite field, with that spectrum's dispersion.", "check_against_measurements": {"summary": "Against measurements on dense films and bulk glasses of oxides and oxynitrides, this method's mean error, and its root-mean-square error in a change, were: density 1% low and 5% (45 cases); Young's modulus 18% low and 21% (29 cases); index 1% high and 3% (34 cases); dielectric constant κ 3% low and 37% (76 cases); Tauc gap 13% low and 23% (31 cases, and 1 with no value). Over amorphous materials of all sorts, they were 1% high and 2% for 50 bond lengths, and 1% high and 13% for 53 coordination numbers. No formation energy or thermal conductivity was compared.", "properties": {"density": {"bar": "met", "least_change_taken_as_resolved": "12%"}, "Young's modulus": {"bar": "missed, with an error in a change of 21% (23% among films), against a bar of 11% and 64% for predicting no change", "least_change_taken_as_resolved": "26%"}, "refractive index": {"bar": "missed, with an error in a change of 4.1% among films, against a bar of 3.5% and 19% for predicting no change", "least_change_taken_as_resolved": "7%"}, "dielectric constant κ": {"bar": "missed, with an error in a change of 37% (45% among films), against a bar of 15% and 90% for predicting no change", "least_change_taken_as_resolved": "45%"}, "Tauc gap": {"bar": "missed, with an error in a change of 23%, against a bar of 9% and 39% for predicting no change", "least_change_taken_as_resolved": "26%"}, "mean bond length": {"bar": "missed, with an error in a change of 2.7% among films, against a bar of 2% and 22% for predicting no change", "least_change_taken_as_resolved": "4%"}, "mean coordination number": {"bar": "missed, with an error in a change of 13% (15% among films), against a bar of 10% and 69% for predicting no change", "least_change_taken_as_resolved": "17%"}}}, "atoms_in_the_cell": {"Ba": 4, "N": 42, "O": 17, "Si": 38}, "density_g_per_cm3": 3.15, "youngs_modulus_gpa": 166.349, "mean_coordination": 4.405, "mean_bond_length_angstrom": 1.935, "formation_energy_ev_per_atom": -1.563, "bulk_modulus_gpa": 106.087, "shear_modulus_gpa": 67.149, "failures": [], "structure_from_the_learned_potential": {"cubic_cell_side_angstrom": 10.938, "positions_angstrom": {"Ba": [[6.373, 2.398, 8.633], [2.186, 9.949, 6.801], [1.464, 2.774, 6.929], [7.917, 9.574, 10.71]], "N": [[5.115, 4.312, 6.649], [3.543, 4.781, 4.215], [0.263, 6.707, 8.791], [10.575, 9.46, 6.766], [4.278, 8.138, 6.248], [10.245, 0.981, 2.868], [8.394, 5.744, 8.474], [3.814, 3.862, 9.012], [7.753, 3.145, 6.426], [7.439, 8.368, 7.326], [8.568, 6.07, 0.289], [10.904, 8.213, 3.789], [3.912, 2.178, 5.153], [7.767, 0.144, 6.095], [10.172, 3.012, 0.803], [3.726, 1.086, 8.745], [10.115, 4.202, 9.431], [0.939, 3.186, 4.084], [9.254, 7.369, 5.329], [4.021, 9.106, 8.695], [6.549, 8.69, 4.656], [1.545, 2.411, 10.08], [3.927, 9.022, 0.753], [8.135, 7.122, 2.889], [6.332, 10.639, 8.757], [7.95, 10.142, 3.195], [3.611, 10.213, 4.566], [3.029, 6.281, 7.749], [8.341, 1.32, 1.207], [7.833, 1.916, 3.925], [2.324, 10.531, 10.581], [7.053, 6.095, 6.156], [3.319, 0.724, 2.224], [5.453, 6.465, 8.44], [0.446, 7.556, 1.006], [1.776, 9.785, 2.389], [7.78, 4.08, 2.168], [4.004, 7.746, 3.424], [8.857, 10.654, 8.642], [1.853, 5.727, 2.77], [0.344, 5.016, 6.954], [10.101, 5.672, 2.664]], "O": [[2.153, 7.861, 9.988], [10.879, 0.432, 0.195], [10.646, 9.074, 9.708], [1.338, 0.59, 4.518], [1.148, 7.452, 6.144], [2.888, 3.329, 2.128], [6.16, 8.47, 1.834], [4.823, 0.004, 6.675], [6.137, 4.025, 4.443], [5.493, 2.545, 2.434], [0.599, 0.277, 8.569], [5.804, 0.379, 4.273], [4.221, 2.213, 0.183], [7.759, 3.583, 10.453], [0.931, 4.965, 0.391], [4.365, 6.265, 1.626], [10.031, 1.711, 5.458]], "Si": [[0.737, 8.527, 2.362], [8.62, 4.979, 9.993], [0.572, 5.892, 1.678], [7.58, 10.188, 7.678], [4.012, 2.243, 1.778], [10.698, 8.24, 5.688], [4.243, 7.577, 7.769], [1.152, 0.711, 10.046], [0.153, 1.75, 4.166], [10.215, 5.402, 8.211], [6.764, 4.436, 6.042], [7.61, 7.641, 5.773], [7.255, 8.541, 3.028], [7.064, 6.671, 7.848], [8.515, 0.783, 2.845], [6.804, 3.121, 3.207], [3.361, 2.442, 9.707], [4.727, 10.734, 8.328], [4.622, 7.885, 1.803], [3.171, 9.079, 10.137], [4.48, 3.733, 5.159], [2.122, 4.076, 3.388], [3.493, 6.114, 3.096], [9.664, 6.989, 3.697], [4.292, 5.092, 8.043], [8.365, 1.822, 5.615], [2.461, 10.885, 3.531], [10.156, 1.398, 1.229], [10.325, 10.027, 8.309], [8.513, 5.7, 1.888], [0.547, 7.731, 10.105], [8.419, 3.056, 0.916], [1.34, 6.336, 7.395], [7.059, 10.42, 4.707], [0.325, 3.649, 10.567], [4.525, 0.656, 5.229], [2.909, 10.355, 1.21], [4.455, 8.66, 4.772]]}}, "structure_relaxed_by_dft": {"cubic_cell_side_angstrom": 10.93, "positions_angstrom": {"Ba": [[6.376, 2.399, 8.633], [2.188, 9.957, 6.795], [1.416, 2.74, 6.914], [7.971, 9.502, 10.713]], "N": [[5.114, 4.311, 6.652], [3.542, 4.771, 4.211], [0.255, 6.698, 8.777], [10.577, 9.508, 6.726], [4.256, 8.113, 6.245], [10.237, 0.959, 2.86], [8.377, 5.729, 8.464], [3.845, 3.857, 9.034], [7.768, 3.16, 6.429], [7.426, 8.37, 7.338], [8.559, 6.078, 0.289], [10.911, 8.199, 3.795], [3.901, 2.171, 5.141], [7.749, 0.15, 6.1], [10.157, 3.003, 0.792], [3.686, 1.078, 8.711], [10.106, 4.207, 9.418], [0.932, 3.175, 4.056], [9.238, 7.386, 5.329], [4.014, 9.105, 8.678], [6.526, 8.686, 4.666], [1.544, 2.414, 10.074], [3.916, 9.0, 0.751], [8.123, 7.114, 2.902], [6.324, 10.648, 8.782], [7.958, 10.121, 3.21], [3.609, 10.199, 4.577], [3.019, 6.261, 7.754], [8.325, 1.312, 1.205], [7.824, 1.91, 3.926], [2.329, 10.529, 10.58], [7.046, 6.104, 6.156], [3.333, 0.722, 2.228], [5.44, 6.456, 8.438], [0.443, 7.559, 0.998], [1.781, 9.786, 2.396], [7.773, 4.081, 2.168], [4.014, 7.738, 3.42], [8.85, 10.664, 8.641], [1.859, 5.722, 2.755], [0.34, 5.012, 6.934], [10.093, 5.68, 2.655]], "O": [[2.146, 7.865, 9.954], [10.876, 0.426, 0.194], [10.636, 9.074, 9.678], [1.339, 0.59, 4.536], [1.14, 7.463, 6.156], [2.897, 3.324, 2.111], [6.162, 8.466, 1.839], [4.851, 0.002, 6.673], [6.138, 4.019, 4.447], [5.501, 2.547, 2.424], [0.599, 0.293, 8.553], [5.793, 0.374, 4.249], [4.233, 2.173, 0.172], [7.748, 3.592, 10.449], [0.924, 4.965, 0.382], [4.377, 6.248, 1.621], [10.022, 1.704, 5.453]], "Si": [[0.741, 8.529, 2.362], [8.612, 4.982, 9.989], [0.573, 5.891, 1.671], [7.561, 10.192, 7.69], [4.024, 2.234, 1.77], [10.687, 8.254, 5.679], [4.228, 7.567, 7.77], [1.159, 0.713, 10.036], [0.147, 1.737, 4.15], [10.198, 5.395, 8.189], [6.764, 4.44, 6.042], [7.599, 7.649, 5.778], [7.247, 8.535, 3.044], [7.053, 6.674, 7.85], [8.505, 0.777, 2.847], [6.808, 3.117, 3.206], [3.362, 2.432, 9.697], [4.724, 10.729, 8.328], [4.627, 7.871, 1.797], [3.168, 9.077, 10.124], [4.475, 3.727, 5.163], [2.122, 4.066, 3.37], [3.495, 6.105, 3.093], [9.66, 6.981, 3.705], [4.288, 5.083, 8.053], [8.356, 1.823, 5.618], [2.469, 10.887, 3.54], [10.14, 1.391, 1.222], [10.317, 10.041, 8.282], [8.503, 5.699, 1.889], [0.542, 7.726, 10.089], [8.409, 3.05, 0.917], [1.336, 6.328, 7.383], [7.051, 10.42, 4.708], [0.32, 3.645, 10.557], [4.528, 0.65, 5.228], [2.916, 10.345, 1.215], [4.452, 8.65, 4.777]]}}, "run_times": ["melt and quench on the learned potential PET-MAD-S 1.6 (with VASP's single points, to correct its pressure), 6 runs (98 to 101 atoms): 6,258 to 6,778 s each on 4 vCPUs (AMD EPYC).", "r²SCAN+rVV10 relaxation in VASP, 6 runs (98 to 101 atoms): 233 to 662 s each on 16 vCPUs (AMD EPYC, Intel Xeon).", "r²SCAN response to a field in VASP, 4 runs (98 to 101 atoms): 668 to 1,296 s each on 16 vCPUs (AMD EPYC, Intel Xeon).", "r²SCAN+rVV10 force constants in VASP, 4 runs (98 to 101 atoms): 380 to 764 s each on 16 vCPUs (AMD EPYC, Intel Xeon).", "r²SCAN+rVV10 elastic constants in VASP, 6 runs (98 to 101 atoms): 618 to 1,226 s each on 16 vCPUs (AMD EPYC, Intel Xeon).", "HSE06 levels in VASP, 4 runs (98 to 101 atoms): 155 to 262 s each on 16 vCPUs (AMD EPYC).", "r²SCAN optical spectrum in VASP, 4 runs (98 to 101 atoms): 501 to 914 s each on 16 vCPUs (AMD EPYC, Intel Xeon)."]}